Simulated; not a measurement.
{"formula": "K2PaS3", "space_group": "C2/m", "property": "altermagnetism and spin splitting", "method": {"name": "r²SCAN+rVV10", "program": "dft", "known_error": "Its classing of a given order agreed with a second analysis for all 137 antiferromagnets in our tests, so it is as sure as the calculated order and structure."}, "notes": ["The values leave out spin–orbit coupling.", "The remaining notes are on the crystal's structure and ground state.", "Few compounds of Pa have been made, so a missing competing phase is likelier than usual.", "A partly filled 5f shell has several states in r²SCAN, and a calculation can end in one that is up to 0.1 eV per atom above the lowest, with another gap and another ranking of the magnetic orders.", "The moments on protactinium are the spins alone, without the orbital moment, which opposes the spin and is usually as large or larger. The real moments on protactinium, and their order, may be quite different, or they may vanish.", "r²SCAN puts the filled 5f levels of protactinium too high and the empty ones too low, so the real gap may be much wider than r²SCAN's.", "With spin–orbit coupling a gap in r²SCAN+rVV10 is usually too narrow, so it needn't be nearer the real one than the gap without.", "r²SCAN+rVV10 can choose the wrong magnetic order, or give one to a crystal that really has none."], "structure": {"cell": {"a": 7.303, "b": 12.626, "c": 7.645, "beta": 108.71}, "sites": [["K", "2a", 0, 0, 0], ["K", "2d", 0, 0.5, 0.5], ["K", "4g", 0, 0.3449, 0], ["Pa", "4h", 0, 0.1678, 0.5], ["S", "4i", 0.2012, 0, 0.7082], ["S", "8j", 0.2431, 0.1853, 0.2885]], "relaxed_in": "r²SCAN+rVV10", "starting_structure": "a calculated one from the Alexandria database"}, "values": {"is_altermagnet": false, "largest_spin_moment_within_a_sphere_μB": 0.94}, "ground_state": {"method": "r²SCAN+rVV10", "program": "dft", "energy_above_hull_meV_per_atom": 0, "magnetic_order": "antiferromagnetic"}, "notes_on_the_results": {"notes": ["In the calculated order, spins are opposed in all of the Pa–Pa pairs at 4.20 Å and in all at 4.24 Å. The real crystal's pattern can be another.", "It isn't an altermagnet, since an inversion takes one spin's atoms to the other's, which makes the two spins' bands the same at every k-point. None of the orders that were searched is one."]}}